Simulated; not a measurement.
{"formula": "RuP3", "space_group": "P-1", "property": "point defect", "of": {"defect": "Si on P's site", "site": ["P", "2i", 0.1604, 0.7815, 0.3424]}, "method": {"name": "r²SCAN supercell at one k-point, searched from several starting structures in PBEsol, corrected for its size, and set against HSE06's band edges", "program": "VASP 6.6.1, with our DFT code for the band edges and the permittivity, and pydefect 0.10.1 for the correction", "known_error": "Twenty-four acceptors' levels were 0.26 eV from measured ones on average, and mostly too deep; formation energies were 0.5 eV off for Schottky and Frenkel pairs, nearly all in halides, and a like calculation of neutral oxygen vacancies was 0.8 eV off."}, "notes": ["Charges from +1 to −1 were calculated, in a supercell of 64 atoms whose images lie 9.5 Å apart. There, at one mean-value k-point, away from Γ, VASP relaxed ten defect structures with PBEsol, and then, with r²SCAN, the best at each charge that the defect held. A relaxation stops, often at its first step in the second functional, once it is predicted to gain under 4 meV more in the first or 8 meV in the second, and that gain is counted. One that runs out of steps may have up to 50 meV left. The size correction (after Kumagai and Oba) uses a static permittivity of 20 to 21 by axis. Of three sites it is on the one that is lowest at a charge of −1, by 0.05 and 0.51 eV in PBEsol. Its other charges were started only there, and on another site its levels may differ. Of the six sites that P has, only three were calculated.", "This method can miss carriers that trap themselves on low-spin Co in its oxides, so it may miss one on Ru here, and a shallow level may in truth be deep.", "Only the nearest neighbours are listed, so longer bonds may be left out.", "The remaining notes are on the crystal's structure and ground state.", "The gap in r²SCAN is typically 20 to 30% too narrow, by our tests."], "structure": {"cell": {"a": 5.895, "b": 5.953, "c": 8.118, "alpha": 68.66, "beta": 70.26, "gamma": 72.78}, "sites": [["Ru", "2i", 0.2232, 0.3664, 0.0437], ["Ru", "2i", 0.2726, 0.0699, 0.6278], ["P", "2i", 0.1604, 0.7815, 0.3424], ["P", "2i", 0.1774, 0.6619, 0.7658], ["P", "2i", 0.1825, 0.0519, 0.9409], ["P", "2i", 0.3068, 0.4713, 0.5521], ["P", "2i", 0.3297, 0.0814, 0.3195], ["P", "2i", 0.3476, 0.6832, 0.0855]], "relaxed_in": "r²SCAN", "starting_structure": "a calculated one from the Materials Project"}, "values": {"host_band_gap_eV": 1.93, "stable_charges": [0, -1], "transition_levels": [{"charges": "0/-1", "above_valence_band_eV": 0.04, "below_conduction_band_eV": 1.89, "kind": "shallow acceptor"}], "formation_energy_with_fermi_level_at_valence_band_top_eV": {"0": 1.38, "-1": 1.41}, "formation_energy_with_fermi_level_in_mid_gap_eV": 0.45, "growth_for_these_energies": {"favours_the_defect": "most", "chemical_potentials_from_elements_at_0_K_eV": {"Si": -0.23, "P": -0.35}, "in_equilibrium_with": ["solid RuP₂ from the Materials Project", "solid RuSi₄P₄ from the Materials Project"]}}, "ground_state": {"method": "r²SCAN", "program": "our DFT code", "energy_above_hull_meV_per_atom": 0, "magnetic_order": "none"}, "notes_on_the_results": {"notes": ["Aligned by the mean electrostatic potential, HSE06's valence-band top lies 0.57 eV below r²SCAN's, and its conduction-band bottom 0.18 eV above r²SCAN's, whose gap is 1.17 eV with the supercell's settings. Unless it is said below, a deep level stays put while those edges move, so its depth changes by that edge's shift.", "The level (0/−1) is shallow: no deeper state of its hole was found by a search that began in PBEsol, and a hydrogen-like model with a calculated band mass of 1.2 free-electron masses binds it by roughly 0.037 eV.", "At a charge of −1, it has 3 P at 2.23 Å and 1 Ru at 2.41 Å, where P had 3 P at 2.20 Å and 1 Ru at 2.40 Å.", "With the Fermi level less than 0.51 eV below the conduction-band bottom its energy is below zero, so it would form until it had pushed the Fermi level back."]}, "run_times": {"this_property": ["Our DFT code, r²SCAN single point (16 atoms, 48 k-points): 12 s on 4 vCPUs (AMD EPYC).", "Our DFT code, HSE06 single point with band energies (16 atoms, 75 k-points, bands at 5 k-points): 6.0 min on 16 vCPUs (AMD EPYC).", "Our DFT code, r²SCAN single point with band energies (16 atoms, 75 k-points, bands at 4 k-points): 7 s on 16 vCPUs (AMD EPYC).", "Our DFT code, r²SCAN DFPT Γ-point phonons, permittivity and Born charges with their ground state (16 atoms, 112 k-points, further k-points of its own for the field's response): 2.4 min on 16 vCPUs (AMD EPYC).", "pydefect, finite-size charge corrections, 9 runs: 2 to 3 s each on 4 vCPUs (AMD EPYC), summing to 20 s.", "Its runs, timed or not, include those on the perfect crystal, and any on an element, but not those behind its hull of competing phases."]}}